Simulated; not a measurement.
{"formula": "SrCaCu3", "space_group": "Cmcm", "property": "orbital make-up of the electronic states", "method": {"name": "r²SCAN, with Löwdin's projections of the states", "program": "our DFT code", "known_error": "In our tests on 61 crystals, our DFT code and VASP agreed within 0.05 eV on a centre and 1 point on a share nine times in ten, but another choice of orbitals often changes a share by 10 to 60% of itself, and typically moves a centre by 0.1 eV, or by 0.3 for an early metal's d and 0.7 for a metal's p."}, "notes": ["Our DFT code projects the states on free atoms' orbitals, made orthogonal by Löwdin's method, and our own script averages over energy, so counts and shares are approximate.", "A shell's centre is the mean energy of the middle 80% of its filled states, over all its element's atoms, and its marks are the means around their 10% and 90% points. Its count includes its share of the bonds, so a formally empty shell has one too.", "Energies are from the Fermi level, and states are counted down to −12 eV. A shell may have gaps between its marks, so its centre is a mean and needn't be a level. Weight in a distant band can pull a mark far out, and the centre too.", "Densities of states are of both spins, and are converged to about 5%, except beside narrow peaks and in dips. Those at the Fermi level are averaged over about 0.1 eV, so beside a steep edge they take in its tail.", "The empty d shells of Sr and Ca are projected on for the shares, and not for the counts.", "The d shells of Sr and Ca are wide enough to take in part of the neighbours' states, so their weight at the Fermi level can be too high."], "caution": "Some of these results are doubtful; see the notes after them.", "structure": {"cell": {"a": 4.237, "b": 25.415, "c": 4.209}, "sites": [["Sr", "4c", 0, 0.0718, 0.25], ["Ca", "4c", 0, 0.796, 0.25], ["Cu", "4c", 0, 0.3784, 0.25], ["Cu", "4c", 0, 0.4752, 0.25], ["Cu", "4c", 0, 0.6702, 0.25]], "relaxed_in": "r²SCAN", "starting_structure": "a calculated one from the Alexandria database"}, "values": {"filled_shells": {"Cu 3d": {"electrons_per_atom": 9.9, "centre_eV": -2.96, "lower_mark_eV": -3.6, "upper_mark_eV": -2.2}}, "states_at_the_fermi_level_per_eV_per_atom": 0.44, "mean_states_per_eV_per_atom_in_ranges_from_the_fermi_level": {"−1.5 to 0 eV": 0.37, "−0.3 to 0 eV": 0.43, "0 to 0.3 eV": 0.45, "0 to 1.5 eV": 0.67}, "shares_at_the_fermi_level_percent": {"Sr 4d": 20, "Ca 3d": 20, "Cu 3d": 8, "the rest": 51}, "states_at_the_fermi_level_per_eV_per_atom_of_its_element": {"Sr 4d": 0.44, "Ca 3d": 0.44, "Cu 3d": 0.061}}, "ground_state": {"method": "r²SCAN", "program": "our DFT code", "energy_above_hull_meV_per_atom": 40, "magnetic_order": "none"}, "notes_on_the_results": {"notes": ["Within 1.5 eV of the Fermi level the density of states, per eV and atom and averaged over about 0.1 eV, is highest (0.86) at +1.15 eV. Within 1.5 eV of the Fermi level it is lowest (0.31) at −1.35 eV.", "The rest of the states lies in shells that aren't named, such as most elements' outer s, or in no orbital, as between the atoms. At the Fermi level it is so large that the named shells are a poor description. Most metals' empty p shells aren't projected on, so their neighbours' counts and shares take in part of that weight."]}, "run_times": {"this_property": ["Our DFT code, r²SCAN single point with density of states, 2 runs (10 atoms, 9×9×9 k-mesh, 16×16×16 k-mesh for the density of states): 59 to 62 s each on 16 vCPUs (AMD EPYC).", "Of these, the runs added for the analysis of the shells (methods run: r²SCAN) used 16 vCPU-minutes.", "Of these, the runs added for the analysis of the Fermi level (methods run: r²SCAN) used 17 vCPU-minutes.", "A calculation may also rest on runs that weren't added for it."]}}